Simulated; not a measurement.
{"material": "amorphous SiO₂/largely crystalline HfO₂ with an oxide layer of 75% Zr and 25% Hg", "family": "dipole layers between amorphous silica and largely crystalline hafnia", "design": {"dopant": "Zr", "codopant": "Hg", "share": 25}, "added_cations_1e14_per_cm2": {"Hg": 1.81, "Zr": 5.44}, "method": "Learned potentials made this structure. NEP89 quenched the two films, and PET-MAD relaxed them, and then, with every mass set to 25 u, melted the middle of the stack at 5000 K, held it at 3200 K for 4.5 ps, cooled it to 1400 K in 9 ps and then to 100 K, and relaxed it. r²SCAN at 500 eV (PAW, Γ point, dipole correction) then relaxed it for up to 12 steps, towards 0.12 eV/Å. Atoms tagged 0 stayed where the potentials put them, and those tagged 2 moved as one body. The undoped stacks' and crystalline oxides' values were calculated beforehand in the DFT code, with the same PAW files. A threshold shift is the vacuum step of a blank, which is the same stack with a layer of HfO₂, less this stack's.", "check_against_measurements": "This method missed its check: for six elements, differences between mean shifts were 0.32 V off, where 0.25 was allowed and predicting no change gives 0.44. That supports a large change's direction, and not its size. The other quantities are unchecked. No measured shift was compared for Hg. No measured shift was compared for Zr.", "limits": "There is no silicon channel, gate metal or fixed charge, and the layer was put at the interface by hand. The potentials have no explicit long-range electrostatics. PET-MAD's energies favour large dipoles more than r²SCAN's do, so it probably exaggerates differences between layers. The slab's free faces can set its gap. The melt's height is fixed by an assumed volume for each oxide, which the added thickness mostly repeats.", "note": "This is one small glass. Its step scatters from glass to glass by 0.6 to 1.2 V, depending on the layer, so only the mean of many is a prediction. A state's shares are as the DFT code divides it among the atoms, and another division would give other shares.", "zero_of_the_shifts": "The blank only adds HfO₂ to HfO₂, which should shift nothing, yet its vacuum step lies 0.26 ± 0.05 V from that of the stack with no layer, for an unknown cause. So the zero of these shifts is unsure by about that much, and those from the blank were mostly more negative than the measured ones.", "threshold_shift_of_all_cells_V": {"mean": -0.465, "standard_error": 0.078, "cells": 104, "mean_from_the_stack_with_no_layer": -0.166}, "r2SCAN": {"vacuum_step_hafnia_less_silica_eV": -1.854, "slab_gap_eV": 2.934, "highest_filled_state_shares": {"Si": 0.02, "O": 0.89, "Hf": 0.0, "Zr": 0.0, "Hg": 0.08}, "lowest_empty_state_shares": {"Si": 0.04, "O": 0.47, "Hf": 0.0, "Zr": 0.04, "Hg": 0.45}, "threshold_shift_V": 0.345, "largest_force_left_eV_per_angstrom": 0.834, "dopants": {"Hg": {"effective_coordination_number": 1.98, "oxygen_bond_angstrom": 2.015, "share_of_its_oxygens_on_Si": 1.0, "share_of_its_oxygens_on_Hf": 0.0}, "Zr": {"effective_coordination_number": 4.65, "oxygen_bond_angstrom": 2.035, "share_of_its_oxygens_on_Si": 0.54, "share_of_its_oxygens_on_Hf": 0.5}}, "Si_O_Si_bridges": 38, "oxygens_on_one_Si": 20, "O_O_bonds": 0}, "structure_from_the_learned_potentials": {"cell_angstrom": [10.5, 10.5, 29.0], "elements": "Si O O O O O O Si O Si O O Si O Si Si O O O O O O O Si O Si Si Si O Si O O Si O Si O O O Si Si O O O O O O Si Si O O O O O O Si Si O O O O O Si Si O O O O Si O Si O Si O Hf Hf O Hf Hf Hf O O Hf Hf O O Hf Hf O Hf O O O O O O O Hf O Hf Hf O O O Hf O O O O O O Hf O O Hf O O O Hf O O O Hf O O O Hf O Hf O O O O O O O Hf Hf O Hf Hf O O O O O O Zr O Zr O Zr O Zr O Zr O Hg O O Hg O O Zr O O O", "tags": "0001010101010001011001101010100111000001011010011110001100101100101111101222212122212212112121222111122122112211111112222221122111212121122121111111111111111111111111", "positions_angstrom": [[4.192, 7.309, 6.125], [10.113, 2.678, 6.801], [5.676, 0.878, 5.003], [2.97, 4.254, 14.697], [7.445, 2.252, 6.509], [5.521, 3.135, 14.57], [2.158, 2.069, 6.28], [5.517, 9.958, 10.695], [2.629, 6.923, 5.898], [0.573, 10.136, 10.318], [1.363, 6.406, 8.226], [3.275, 7.125, 9.915], [7.486, 5.762, 8.46], [6.693, 7.176, 8.346], [5.198, 10.013, 5.822], [8.323, 0.272, 9.67], [8.448, 8.192, 6.259], [5.651, 6.464, 10.459], [9.924, 8.209, 13.604], [10.499, 6.681, 5.858], [5.989, 3.708, 5.135], [2.445, 2.273, 10.924], [0.788, 6.677, 10.827], [3.377, 1.341, 7.075], [7.293, 7.986, 14.201], [1.363, 6.176, 6.598], [8.568, 7.302, 13.455], [5.959, 2.256, 5.885], [4.286, 0.492, 10.914], [1.162, 3.162, 6.961], [6.44, 9.789, 6.843], [4.535, 4.345, 16.822], [1.655, 7.263, 9.596], [9.485, 10.255, 10.727], [8.837, 1.728, 7.106], [5.156, 6.067, 5.766], [8.263, 9.516, 8.662], [6.666, 4.734, 7.505], [5.213, 7.354, 8.963], [0.116, 8.855, 14.985], [4.788, 8.552, 5.219], [3.215, 1.027, 13.274], [5.31, 8.91, 9.525], [4.737, 2.256, 6.985], [7.8, 5.235, 9.942], [1.644, 3.34, 8.517], [6.424, 5.077, 5.911], [5.342, 0.567, 16.65], [9.358, 2.0, 18.219], [1.683, 10.326, 11.512], [6.886, 0.916, 16.343], [8.926, 6.031, 7.776], [8.643, 1.626, 8.713], [3.774, 10.405, 6.491], [2.927, 0.885, 11.697], [7.057, 5.923, 11.216], [4.245, 7.67, 7.723], [7.83, 5.786, 5.411], [6.887, 0.343, 10.448], [1.404, 4.589, 6.275], [4.085, 1.605, 16.631], [1.398, 3.735, 14.847], [8.938, 6.659, 6.266], [8.978, 0.225, 6.494], [9.704, 10.149, 15.359], [2.813, 1.052, 8.573], [8.578, 2.804, 14.255], [1.867, 2.019, 9.43], [0.588, 1.053, 9.493], [4.508, 4.237, 15.194], [5.481, 9.096, 12.086], [8.029, 9.513, 7.051], [5.366, 10.168, 18.028], [9.454, 1.478, 23.57], [4.206, 9.312, 22.469], [0.708, 7.873, 23.994], [5.955, 1.477, 23.571], [0.611, 3.068, 18.683], [9.454, 6.728, 23.569], [4.2, 9.634, 20.298], [2.456, 8.195, 22.177], [7.704, 9.315, 22.472], [2.456, 6.724, 23.566], [4.238, 4.385, 20.166], [0.702, 5.432, 23.936], [0.705, 4.061, 22.468], [9.541, 5.708, 19.933], [7.7, 5.434, 23.942], [2.38, 0.476, 19.834], [0.741, 9.548, 20.319], [7.706, 2.627, 23.996], [9.502, 9.598, 18.374], [5.956, 2.947, 22.181], [2.368, 9.666, 18.259], [7.706, 7.876, 23.997], [4.205, 7.873, 23.995], [7.704, 4.064, 22.47], [2.217, 1.894, 18.302], [7.961, 8.213, 18.619], [5.815, 0.642, 19.857], [7.584, 9.645, 20.183], [2.455, 2.945, 22.175], [4.203, 2.624, 23.995], [4.042, 8.344, 18.473], [7.7, 0.185, 23.945], [9.443, 0.225, 21.985], [5.885, 2.306, 18.44], [7.708, 4.653, 16.23], [0.708, 2.623, 23.994], [2.451, 0.22, 21.984], [2.459, 5.734, 19.833], [4.109, 6.929, 20.053], [2.351, 7.132, 18.305], [3.923, 3.08, 18.386], [7.313, 0.288, 13.593], [0.092, 7.672, 16.1], [7.727, 7.269, 16.784], [0.706, 9.311, 22.468], [9.454, 8.199, 22.181], [5.95, 0.224, 21.985], [0.702, 0.182, 23.938], [4.205, 4.062, 22.468], [2.452, 5.47, 21.983], [7.643, 1.66, 20.047], [7.879, 6.896, 20.174], [5.956, 6.725, 23.57], [5.949, 5.474, 21.983], [5.934, 6.011, 20.014], [0.577, 1.597, 20.123], [0.729, 6.876, 20.2], [4.206, 0.182, 23.94], [9.53, 4.543, 18.221], [5.956, 8.198, 22.181], [4.061, 1.663, 20.017], [9.443, 5.474, 21.984], [9.433, 5.863, 16.399], [9.332, 0.528, 19.809], [9.455, 2.949, 22.181], [2.455, 1.475, 23.568], [0.751, 8.32, 18.657], [4.205, 5.431, 23.939], [6.014, 7.633, 18.717], [7.84, 4.301, 20.352], [0.623, 4.282, 20.349], [4.543, 7.568, 16.703], [0.817, 3.688, 13.338], [2.725, 0.652, 15.134], [9.645, 7.008, 18.312], [6.031, 9.416, 13.901], [2.248, 4.367, 18.379], [8.376, 1.044, 15.03], [1.046, 8.812, 9.484], [7.669, 3.256, 18.618], [4.755, 10.147, 15.373], [7.239, 4.244, 14.231], [6.386, 5.022, 18.397], [0.955, 5.191, 12.092], [1.618, 9.525, 14.884], [0.471, 4.619, 15.854], [3.787, 6.178, 11.914], [5.412, 5.59, 14.81], [1.486, 2.181, 15.385], [5.982, 6.224, 16.726], [8.812, 5.908, 14.276], [8.071, 7.026, 11.906], [6.703, 4.867, 12.355]]}, "structure_after_r2SCAN": {"cell_angstrom": [10.5, 10.5, 29.0], "elements": "Si O O O O O O Si O Si O O Si O Si Si O O O O O O O Si O Si Si Si O Si O O Si O Si O O O Si Si O O O O O O Si Si O O O O O O Si Si O O O O O Si Si O O O O Si O Si O Si O Hf Hf O Hf Hf Hf O O Hf Hf O O Hf Hf O Hf O O O O O O O Hf O Hf Hf O O O Hf O O O O O O Hf O O Hf O O O Hf O O O Hf O O O Hf O Hf O O O O O O O Hf Hf O Hf Hf O O O O O O Zr O Zr O Zr O Zr O Zr O Hg O O Hg O O Zr O O O", "tags": "0001010101010001011001101010100111000001011010011110001100101100101111101222212122212212112121222111122122112211111112222221122111212121122121111111111111111111111111", "positions_angstrom": [[4.192, 7.309, 6.125], [10.113, 2.678, 6.801], [5.676, 0.878, 5.003], [1.921, 4.14, 14.324], [7.445, 2.252, 6.509], [4.625, 3.27, 14.27], [2.158, 2.069, 6.28], [5.372, 10.004, 10.687], [2.629, 6.923, 5.898], [0.402, 10.094, 10.25], [1.363, 6.406, 8.226], [2.578, 7.0, 10.528], [7.486, 5.762, 8.46], [6.693, 7.176, 8.346], [5.198, 10.013, 5.822], [8.226, 0.294, 9.653], [8.448, 8.192, 6.259], [5.245, 6.339, 10.252], [9.247, 8.137, 13.558], [10.499, 6.681, 5.858], [5.989, 3.708, 5.135], [2.218, 2.238, 10.896], [-0.106, 6.391, 10.45], [3.377, 1.341, 7.075], [6.638, 8.025, 14.135], [1.363, 6.176, 6.598], [7.859, 7.291, 13.379], [5.959, 2.256, 5.885], [4.15, 0.554, 10.929], [1.162, 3.162, 6.961], [6.44, 9.789, 6.843], [3.537, 4.435, 16.392], [1.166, 7.101, 9.713], [9.363, 10.362, 10.76], [8.837, 1.728, 7.106], [5.156, 6.067, 5.766], [8.263, 9.516, 8.662], [6.666, 4.734, 7.505], [5.213, 7.354, 8.963], [-0.562, 8.784, 14.914], [4.788, 8.552, 5.219], [2.798, 1.018, 13.232], [5.151, 8.872, 9.589], [4.737, 2.256, 6.985], [7.577, 5.2, 9.962], [1.644, 3.34, 8.517], [6.424, 5.077, 5.911], [4.522, 0.635, 16.542], [8.378, 1.908, 17.676], [1.554, 10.245, 11.394], [6.088, 0.962, 16.288], [8.926, 6.031, 7.776], [8.643, 1.626, 8.713], [3.774, 10.405, 6.491], [2.725, 0.859, 11.636], [6.59, 5.824, 11.092], [4.245, 7.67, 7.723], [7.83, 5.786, 5.411], [6.748, 0.353, 10.366], [1.404, 4.589, 6.275], [3.195, 1.605, 16.413], [0.369, 3.591, 14.605], [8.938, 6.659, 6.266], [8.978, 0.225, 6.494], [9.132, 10.093, 15.42], [2.813, 1.052, 8.573], [7.871, 2.789, 14.453], [1.769, 1.968, 9.367], [0.536, 0.932, 9.315], [3.467, 4.294, 14.77], [5.295, 9.19, 12.083], [8.029, 9.513, 7.051], [4.446, 10.127, 17.849], [8.399, 1.411, 23.292], [3.151, 9.244, 22.191], [-0.348, 7.805, 23.716], [4.9, 1.409, 23.293], [-0.395, 3.047, 18.318], [8.399, 6.66, 23.291], [3.155, 9.607, 20.023], [1.401, 8.128, 21.899], [6.648, 9.247, 22.194], [1.4, 6.657, 23.288], [3.21, 4.341, 19.897], [-0.354, 5.365, 23.658], [-0.35, 3.994, 22.19], [8.492, 5.633, 19.679], [6.645, 5.367, 23.665], [1.336, 0.439, 19.545], [-0.338, 9.531, 20.013], [6.651, 2.559, 23.718], [8.418, 9.523, 18.087], [4.9, 2.88, 21.903], [1.348, 9.631, 17.986], [6.651, 7.808, 23.719], [3.149, 7.806, 23.717], [6.648, 3.997, 22.193], [1.216, 1.864, 17.984], [6.894, 8.14, 18.399], [4.781, 0.611, 19.638], [6.545, 9.575, 19.952], [1.4, 2.877, 21.898], [3.148, 2.556, 23.717], [3.007, 8.302, 18.213], [6.645, 0.118, 23.667], [8.388, 0.158, 21.708], [4.842, 2.239, 18.159], [6.624, 4.706, 15.966], [-0.348, 2.556, 23.716], [1.395, 0.153, 21.706], [1.419, 5.7, 19.581], [3.071, 6.891, 19.81], [1.342, 7.087, 18.056], [2.902, 3.065, 18.088], [6.93, 0.379, 13.817], [-0.7, 7.618, 16.061], [6.714, 7.213, 16.56], [-0.35, 9.244, 22.19], [8.398, 8.132, 21.903], [4.895, 0.157, 21.707], [-0.354, 0.115, 23.66], [3.15, 3.995, 22.19], [1.396, 5.403, 21.706], [6.679, 1.596, 19.668], [6.805, 6.803, 19.918], [4.9, 6.657, 23.292], [4.894, 5.406, 21.705], [4.86, 5.905, 19.742], [-0.492, 1.575, 19.745], [-0.316, 6.823, 19.919], [3.15, 0.114, 23.662], [8.443, 4.463, 17.949], [4.901, 8.13, 21.904], [3.014, 1.64, 19.713], [8.387, 5.407, 21.706], [8.47, 5.797, 16.224], [8.333, 0.415, 19.528], [8.399, 2.881, 21.903], [1.4, 1.408, 23.29], [-0.282, 8.242, 18.335], [3.149, 5.364, 23.661], [4.955, 7.496, 18.399], [6.781, 4.21, 20.056], [-0.422, 4.216, 20.038], [3.507, 7.564, 16.417], [-0.331, 3.586, 13.149], [1.968, 0.572, 14.934], [8.587, 6.936, 18.084], [5.546, 9.627, 13.944], [1.249, 4.342, 18.101], [7.911, 1.093, 15.412], [0.704, 8.676, 9.524], [6.626, 3.195, 18.299], [4.033, 10.164, 15.276], [6.49, 4.064, 14.051], [5.287, 4.912, 18.111], [-0.136, 5.004, 11.814], [0.953, 9.372, 14.71], [-0.479, 4.431, 15.742], [3.311, 6.305, 12.284], [4.11, 5.761, 14.202], [0.578, 2.027, 15.096], [4.933, 6.231, 16.492], [8.029, 5.86, 14.166], [7.442, 6.998, 11.834], [6.173, 4.734, 12.169]]}, "run_times": ["melt and quench of 2 cells with the learned potential PET-MAD, 64 runs (166 atoms): 2,075 to 6,027 s each on 4 vCPUs (AMD EPYC, Intel Xeon).", "r²SCAN relaxation, 120 runs (166 atoms): 161 to 1,134 s each on 16 vCPUs (AMD EPYC, Intel Xeon).", "HSE06 single point, 3 runs (166 atoms): 475 to 554 s each on 16 vCPUs (AMD EPYC)."]}